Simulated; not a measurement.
{"title": "On CoCl₂(10-14), one Co atom takes 1 Me₂amd in exchange for the surface's halide", "sort": "ligand exchange", "process": "A model of a step in thermal atomic layer etching. Materials and reagents are varied systematically, so this pair needn't be a known or workable etch.", "surface": "CoCl₂(10-14). The reacting atom is one of the top Co atoms, chosen for its low coordination. It starts with 5 Cl as neighbours, of which no Cl is terminal.", "notation": "Each energy is that of its equation's right side less the left, so it's negative where energy is released. What isn't in square brackets is a gas. Me₂amd is N,N'-dimethylacetamidinate.", "series": [{"series": "On chlorides, heavier halides and chlorinated surfaces, a metal atom takes 1 Me₂amd in exchange for the surface's halide", "what_changes": "the surface", "here": "CoCl₂(10-14)"}, {"series": "On the (10-14) face of a dichloride of the CdCl₂ type, a metal atom takes 1 Me₂amd in exchange for the surface's halide", "what_changes": "the compound", "here": "CoCl₂"}, {"series": "On CoCl₂(10-14), one Co atom takes 1 of an anionic ligand in exchange for the surface's halide", "what_changes": "the ligand", "here": "Me₂amd"}, {"series": "On CoCl₂(10-14), one Co atom takes one Me₂amd after another", "what_changes": "their number", "here": 1}], "method": {"slab": "The slab was cut from the crystal, at r²SCAN+rVV10's lattice, as a stoichiometric and nonpolar one whose ending the learned potential PET-MAD chose. Both its sides were relaxed in r²SCAN+rVV10 before its lowest atoms were held. Its ions start in high spin, all parallel. The searches for lower electronic states keep that order, and no Hubbard U is used. For this record DFT relaxed all but the 18 held atoms of the slab's 72 (Co₂₄Cl₄₈), in a periodic cell of 12.70 by 12.70 Å at 67° (1.49 nm²) that is 27.5 Å high.", "dft": "Plane-wave PAW DFT in our DFT code, with a cutoff of 570 eV (around which the plane waves fade out), the Γ point alone, Gaussian smearing of 0.02 eV and a dipole correction. Each gas is one molecule in a box, at the same cutoff. Structures were converged on r²SCAN+rVV10's own forces, to 0.03 eV/Å unless a doubt says otherwise, by our optimiser, in which a learned potential only chooses the next point. Each energy is then a single point with a search for lower electronic states, magnetic ones included. The values in HSE06-D3(BJ), rev-vdW-DF2, RPBE and ωB97M-V are such single points on r²SCAN+rVV10's structures, and not those methods' own minima or saddles. RPBE has no dispersion term, so can put a state that dispersion binds, as it does a large adsorbed molecule, far too high.", "search": "Each changed surface was searched with the potential PET-MAD-S 1.6, learned from r²SCAN without spin, with D3(BJ) added, in 288 to 480 relaxations from random starts, short hot dynamics, ligands placed anew and hops of anions. That potential was shown Mg in place of Co, and Zn for the reacting atom, and in a second search Co itself there, for low spin. The lowest forms were then annealed and ranked again by a second learned potential, for further starts. Only forms in which every ligand is whole and bonded to the reacting atom, and no other metal atom has moved by over 1.6 Å, were counted. Those counts include a deeper search, from new starts and with more moves of anions, for the surface without its Co atom and 2 Cl. The vacancy was also searched without the limit on moves, which gained 0.1 eV at most. Molecules' shapes and spins were searched with the learned potential OrbMol-v2. DFT relaxed the lowest one or few of each, and its own lowest is given. A lower form may exist.", "crystal": "The bulk crystal is CoCl₂ in the space group R-3m, relaxed in r²SCAN+rVV10, with a 7×7×7 mesh of k-points. It starts as a ferromagnet, and its largest moment in μB ends at 2.7 in HSE06-D3(BJ), 2.5 in RPBE, 2.5 in rev-vdW-DF2, 2.6 in r²SCAN+rVV10 and 2.7 in ωB97M-V."}, "known_errors": ["This sort missed our check against the temperatures at which chlorosilanes and TiCl₄ begin to etch fluoride powders, which tests only an order. Over 17 cases, the energy of an atom's whole removal from one flat face in r²SCAN+rVV10 put 28 of 38 like pairs (74%) in the measured order, where the mark was 75% and chance gives 50%. Those cases rest on seven slabs, and no other ligand or sort of surface was tested.", "A search with twice the effort and another seed led DFT to a form of one of the changed surfaces over 0.1 eV lower in 11 of 46 repeated cases (by up to 1.33 eV). Those repeats were made without any deeper search. On halides, slabs with 1.5 to 2.1 times the atoms changed 12 cases' energies by 0.076 eV on average (2.1% of their mean size), and by at most 0.22. VASP, on the same structures and where it found the same total moments, changed 26 cases' energies by 0.035 eV on average (1.3% of their mean size), and by at most 0.18. A finer k-mesh changed 24 cases' energies by 0.007 eV on average (0.2% of their mean size), and by at most 0.08.", "With two or more ligands on the atom, one search alone can miss a far lower form. ", "Molecules and crystals passed our check of the changes between like cases, against measured or tabulated enthalpies, which include the vibrations that these energies lack. r²SCAN+rVV10's mean errors, with their shares of the enthalpies' mean size, were 0.17 eV (5%) for 19 sublimations of halides, 0.10 eV (9%) for 13 gaseous dimers and adducts, 0.31 eV (33%) for 9 gas reactions that each exchange two to four F for Cl (half of it from InF₃ alone) and 0.33 eV (35%) for 4 reactions that form gaseous acetylacetonates. In the first two groups its values mostly lie above the enthalpies. On r²SCAN+rVV10's structures the four shares were 4, 8, 50 and 52% in HSE06-D3(BJ); 11, 10, 39 and 46% in rev-vdW-DF2; 43, 42, 41 and 53% in RPBE; 4, 5, 35 and 24% in ωB97M-V.", "Energies are electronic ones, extrapolated to no smearing, with no zero-point, thermal or entropy terms and no spin–orbit coupling. They hold for this slab and coverage, and the slab's size wasn't varied for this case.", "These are differences between minima. No barrier was calculated, nor any decomposition of the ligands, and each gas is the one written molecule, though some would condense or form larger ones."], "values": [{"quantity": "energy to take up the last ligand from its acid", "definition": "[the starting surface] + H(Me₂amd) → [the surface with 1 Me₂amd on its Co atom and 1 Cl fewer] + HCl", "eV": {"r²SCAN+rVV10": 0.17, "HSE06-D3(BJ)": 0.27, "rev-vdW-DF2": 0.12, "RPBE": 0.75}, "agreement": "The 3 methods with dispersion agree on the sign, and span 0.15 eV, or 88% of r²SCAN+rVV10's value. RPBE, without dispersion, has the same sign as r²SCAN+rVV10."}, {"quantity": "energy for the atom to leave with its ligands", "definition": "[the surface with 1 Me₂amd on its Co atom and 1 Cl fewer] → [the surface without its Co atom and 2 Cl] + CoCl(Me₂amd)", "eV": {"r²SCAN+rVV10": 2.76, "HSE06-D3(BJ)": 2.87, "rev-vdW-DF2": 2.08, "RPBE": 0.36}, "agreement": "The 3 methods with dispersion agree on the sign, and span 0.79 eV, or 29% of r²SCAN+rVV10's value. RPBE, without dispersion, has the same sign as r²SCAN+rVV10."}, {"quantity": "energy for the atom to leave as its plain halide", "definition": "[the starting surface] → [the surface without its Co atom and 2 Cl] + CoCl₂", "eV": {"r²SCAN+rVV10": 2.85, "HSE06-D3(BJ)": 3.03, "rev-vdW-DF2": 2.12, "RPBE": 0.88, "ωB97M-V": 3.11}, "agreement": "The 4 methods with dispersion agree on the sign, and span 0.99 eV, or 35% of r²SCAN+rVV10's value. RPBE, without dispersion, has the same sign as r²SCAN+rVV10."}, {"quantity": "energy of the whole removal from this site", "definition": "[the starting surface] + H(Me₂amd) → [the surface without its Co atom and 2 Cl] + CoCl(Me₂amd) + HCl", "eV": {"r²SCAN+rVV10": 2.94, "HSE06-D3(BJ)": 3.14, "rev-vdW-DF2": 2.2, "RPBE": 1.11, "ωB97M-V": 3.23}, "agreement": "The 4 methods with dispersion agree on the sign, and span 1.03 eV, or 35% of r²SCAN+rVV10's value. RPBE, without dispersion, has the same sign as r²SCAN+rVV10."}, {"quantity": "energy of the whole removal from the bulk crystal", "definition": "[one Co atom's share of the bulk crystal] + H(Me₂amd) → CoCl(Me₂amd) + HCl", "eV": {"r²SCAN+rVV10": 2.39, "HSE06-D3(BJ)": 2.47, "rev-vdW-DF2": 1.96, "RPBE": 1.0, "ωB97M-V": 2.5}, "agreement": "The 4 methods with dispersion agree on the sign, and span 0.54 eV, or 23% of r²SCAN+rVV10's value. RPBE, without dispersion, has the same sign as r²SCAN+rVV10."}], "notes": ["For the surface with 1 Me₂amd on its Co atom and 1 Cl fewer, a form whose total moment is 2 μB smaller lies only 0.24 eV higher in r²SCAN+rVV10. The other methods didn't calculate it.", "In rev-vdW-DF2 a slab has next to no gap where r²SCAN+rVV10 gives it one, so those values are less sure.", "HSE06-D3(BJ)'s values are less sure, since the program warned of the starting surface, the surface with 1 Me₂amd on its Co atom and 1 Cl fewer and the surface without its Co atom and 2 Cl (dispersion reference change).", "D3's coefficients for Co switch near these structures, by a step of about 0.05 eV for each such atom, so HSE06-D3(BJ)'s values, and any that build on them, are less sure."], "states": {"about": "All of these are r²SCAN+rVV10's, unless a key names another method. An atom's number is its place in the cell, and a bonded neighbour is any atom within about 1.3 times the sum of the covalent radii. Atoms' moments are Hirshfeld's. A slab's gap and edges are those of the whole thin slab at its k-points, surface states and underside included, so they aren't the material's own. Where a molecule has no bound empty level, its LUMO is a state of its box. The dipole is the whole cell's, and is positive where its positive end is on top. Numbers differ from state to state. Positions are those of the reacting atom, its ligands and their bonded neighbours, or of the atoms around a vacancy, with the vacuum along +z.", "each": [{"state": "the starting surface", "formula": "Co₂₄Cl₄₈", "bonded_neighbours_Å": {"Co15": "Cl63 2.32, Cl62 2.32, Cl44 2.35, Cl60 2.49, Cl45 2.49"}, "bonds_that_tie_it_to_the_surface_Å": {"Co15": [2.32, 2.32, 2.35, 2.49, 2.49]}, "bader_charges_e": {"Co15": 1.21}, "moments_muB": {"cell": 72.0, "Co15": 2.64, "sizes on the other Co": "2.62 to 2.64"}, "gap_eV": {"r²SCAN+rVV10": 1.56, "HSE06-D3(BJ)": 3.9}, "band_edges_from_the_vacuum_eV": {"r²SCAN+rVV10": {"highest_filled": -6.66, "lowest_empty": -5.1}, "HSE06-D3(BJ)": {"highest_filled": -7.62, "lowest_empty": -3.72}}, "dipole_e_Å": 0.01, "positions_Å": "Co15 14.56 9.95 13.64; Cl44 14.70 9.74 11.30; Cl45 14.06 7.51 13.74; Cl60 17.00 9.46 13.74; Cl62 15.25 12.11 14.14; Cl63 12.31 10.15 14.15"}, {"state": "the surface with 1 Me₂amd on its Co atom and 1 Cl fewer", "formula": "Co₂₄C₄H₉N₂Cl₄₇", "other_starts_relaxed_by_dft_lie_higher_by_eV": [0.0, 0.01, 0.01, 0.24, 0.24, 0.37], "bonded_neighbours_Å": {"Co15": "N72 2.03, Cl62 2.36, Cl44 2.38, Cl60 2.44, Cl45 2.56"}, "bonds_that_tie_it_to_the_surface_Å": {"Co15": [2.36, 2.38, 2.44, 2.56]}, "ligands'_bonds_to_metal_atoms_Å": ["Me₂amd: N72–Co10 2.14, N72–Co15 2.03, N76–Co10 2.05"], "rise_from_its_starting_place_Å": 0.21, "bader_charges_e": {"Co15": 1.2, "N72": -1.21, "N76": -1.3, "sum over the ligands": -0.43}, "moments_muB": {"cell": 72.0, "Co15": 2.62, "sizes on the other Co": "2.62 to 2.64"}, "gap_eV": {"r²SCAN+rVV10": 0.95, "HSE06-D3(BJ)": 3.08}, "band_edges_from_the_vacuum_eV": {"r²SCAN+rVV10": {"highest_filled": -5.25, "lowest_empty": -4.3}, "HSE06-D3(BJ)": {"highest_filled": -6.05, "lowest_empty": -2.97}}, "dipole_e_Å": 0.7, "positions_Å": "Co10 17.65 11.53 13.99; Co15 14.80 9.80 13.85; Cl44 14.75 9.71 11.47; Cl45 14.11 7.34 13.78; Cl60 17.14 9.08 13.78; Cl62 12.52 10.01 14.39; N72 15.58 11.54 14.52; C73 14.69 12.66 14.19; C74 15.96 11.49 15.86; C75 14.96 11.70 16.96; N76 17.23 11.31 15.99; C77 17.95 11.15 17.22; H78 13.72 12.61 14.69; H79 15.17 13.61 14.43; H80 14.51 12.65 13.11; H81 13.99 11.29 16.67; H82 15.29 11.25 17.89; H83 14.82 12.77 17.13; H84 18.56 10.25 17.16; H85 17.31 11.09 18.10; H86 18.63 12.00 17.34"}, {"state": "H(Me₂amd)", "formula": "C₄H₁₀N₂", "other_starts_relaxed_by_dft_lie_higher_by_eV": [0.05], "bonded_neighbours_Å": {"H1": "N2 1.00"}, "bader_charges_e": {"H1": 0.39, "N6": -1.24}}, {"state": "HCl", "formula": "HCl", "bonded_neighbours_Å": {"H1": "Cl2 1.28"}, "bader_charges_e": {"H1": 0.29, "Cl2": -0.29}}, {"state": "the surface without its Co atom and 2 Cl", "formula": "Co₂₃Cl₄₆", "other_starts_relaxed_by_dft_lie_higher_by_eV": [0.93], "bonded_neighbours_Å": {"Cl43": "Co7 2.34, Co23 2.34", "Cl59": "Co10 2.22, Co23 2.44", "Cl60": "Co16 2.22, Co7 2.44", "Co23": "Cl43 2.34, Cl53 2.43, Cl59 2.44, Cl56 2.50, Cl50 2.50, Cl48 2.52", "Co7": "Cl43 2.34, Cl53 2.43, Cl60 2.44, Cl45 2.50, Cl32 2.51, Cl30 2.52", "Co10": "Cl59 2.22, Cl58 2.27, Cl57 2.29, Cl56 2.29", "Co16": "Cl60 2.22, Cl61 2.27, Cl47 2.29, Cl45 2.29"}, "moments_muB": {"cell": 69.0, "sizes on the other Co": "2.60 to 2.64"}, "gap_eV": {"r²SCAN+rVV10": 1.39, "HSE06-D3(BJ)": 3.7}, "dipole_e_Å": 0.09, "positions_Å": "Co7 14.15 7.48 11.44; Co10 18.08 11.65 13.58; Co16 11.62 7.37 13.58; Co23 16.99 9.37 11.44; Cl43 14.69 9.75 11.33; Cl59 17.01 9.72 13.85; Cl60 13.81 7.60 13.85"}, {"state": "CoCl(Me₂amd)", "formula": "CoC₄H₉N₂Cl", "other_starts_relaxed_by_dft_lie_higher_by_eV": [0.0], "bonded_neighbours_Å": {"Co1": "N7 1.96, N3 1.97, Cl2 2.11"}, "bader_charges_e": {"Co1": 1.11, "Cl2": -0.65, "N3": -1.29, "N7": -1.29}, "moments_muB": {"molecule": 3.0, "Co1": 2.56, "Cl2": 0.15, "N3": 0.11, "N7": 0.11}, "homo_lumo_gap_eV": {"r²SCAN+rVV10": 1.9, "HSE06-D3(BJ)": 3.72}, "positions_Å": "Co1 9.71 7.30 9.88; Cl2 10.68 6.08 11.30; N3 8.09 7.56 8.79; C4 6.79 7.05 8.47; C5 8.60 8.67 8.27; C6 7.92 9.56 7.28; N7 9.81 8.91 8.76; C8 10.59 10.06 8.37; H9 5.99 7.75 8.72; H10 6.69 6.79 7.41; H11 6.61 6.14 9.05; H12 8.55 9.69 6.40; H13 7.77 10.55 7.71; H14 6.95 9.17 6.97; H15 11.54 10.03 8.91; H16 10.82 10.06 7.30; H17 10.09 11.00 8.61"}, {"state": "CoCl₂", "formula": "CoCl₂", "bonded_neighbours_Å": {"Co1": "Cl2 2.06, Cl3 2.06"}, "bader_charges_e": {"Co1": 1.06, "Cl3": -0.53}, "moments_muB": {"molecule": 3.0, "Co1": 2.58, "Cl2": 0.21, "Cl3": 0.21}}]}, "run_times": ["r²SCAN+rVV10 relaxation in our DFT code, with the learned potential PET-MAD choosing the steps, 12 runs (69 to 86 atoms): 333 to 2,443 s each on 16 vCPUs (AMD EPYC, Intel Xeon).", "r²SCAN+rVV10 single point in our DFT code, with a search for lower electronic states, 12 runs (69 to 86 atoms): 234 to 887 s each on 16 vCPUs (AMD EPYC, Intel Xeon).", "search for low forms with the learned potential PET-MAD and D3(BJ), 6 runs (69 to 86 atoms): 690 to 1,533 s each on 16 vCPUs (AMD EPYC, Intel Xeon).", "search for low forms with the learned potential PET-MAD and D3(BJ) (72 atoms): 906 s on 32 vCPUs (Intel Xeon).", "rev-vdW-DF2 single point in our DFT code, with a search for lower electronic states, 4 runs (69 to 86 atoms): 100 to 391 s each on 16 vCPUs (AMD EPYC).", "RPBE single point in our DFT code, with a search for lower electronic states, 4 runs (69 to 86 atoms): 73 to 334 s each on 16 vCPUs (AMD EPYC, Intel Xeon).", "HSE06-D3(BJ) single point in our DFT code, with a search for lower electronic states, 2 runs (69 to 72 atoms): 38 to 58 s each on one H100.", "ωB97M-V single point in our DFT code, with a search for lower electronic states, 3 runs (69 to 72 atoms): 124 to 126 s each on one H200.", "anneals by molecular dynamics, and relaxations with a learned potential, and not DFT, 3 runs (69 to 86 atoms): 107 to 117 s each on one shared H100.", "HSE06-D3(BJ) single point in our DFT code, with a search for lower electronic states, 2 runs (69 to 86 atoms): 50 to 52 s each on one H200.", "search for a molecule's low forms with the learned potential OrbMol-v2, 4 runs (2 to 17 atoms): 9 to 80 s each on 8 vCPUs (AMD EPYC, Intel Xeon).", "r²SCAN+rVV10 relaxation of a molecule in our DFT code, with the learned potential OrbMol-v2 choosing the steps, 6 runs (2 to 17 atoms): 13 to 959 s each on 16 vCPUs (AMD EPYC, Intel Xeon).", "r²SCAN+rVV10 single point of a molecule in our DFT code, with a search for lower electronic states, 4 runs (2 to 16 atoms): 37 to 79 s each on 8 vCPUs (AMD EPYC).", "rev-vdW-DF2 single point of a molecule in our DFT code, with a search for lower electronic states, 3 runs (2 to 16 atoms): 21 to 47 s each on 8 vCPUs (AMD EPYC).", "RPBE single point of a molecule in our DFT code, with a search for lower electronic states, 3 runs (2 to 16 atoms): 9 to 29 s each on 8 vCPUs (AMD EPYC).", "HSE06-D3(BJ) single point of a molecule in our DFT code, with a search for lower electronic states, 2 runs (16 to 17 atoms): 27 to 142 s each on 16 vCPUs (AMD EPYC, AMD EPYC 9R45).", "ωB97M-V single point of a molecule in our DFT code, with a search for lower electronic states, 2 runs (16 to 17 atoms): 129 to 765 s each on 16 vCPUs (AMD EPYC, Intel Xeon).", "HSE06-D3(BJ) single point of a molecule in our DFT code, with a search for lower electronic states (2 atoms): 17 s on 8 vCPUs (AMD EPYC).", "ωB97M-V single point of a molecule in our DFT code, with a search for lower electronic states (2 atoms): 60 s on 8 vCPUs (AMD EPYC).", "r²SCAN+rVV10 single point of a molecule in our DFT code, with a search for lower electronic states, 2 runs (17 atoms): 238 to 255 s each on 16 vCPUs (Intel Xeon).", "rev-vdW-DF2 single point of a molecule in our DFT code, with a search for lower electronic states (17 atoms): 98 s on 16 vCPUs (Intel Xeon).", "RPBE single point of a molecule in our DFT code, with a search for lower electronic states (17 atoms): 36 s on 16 vCPUs (Intel Xeon).", "HSE06-D3(BJ) single point of a molecule in our DFT code, with a search for lower electronic states (3 atoms): 17 s on one H200.", "ωB97M-V single point of a molecule in our DFT code, with a search for lower electronic states (3 atoms): 27 s on one H200.", "r²SCAN+rVV10 single point of the bulk crystal in our DFT code, with a search for lower electronic states (3 atoms): 8 s on 16 vCPUs (AMD EPYC).", "rev-vdW-DF2 single point of the bulk crystal in our DFT code, with a search for lower electronic states (3 atoms): 6 s on 16 vCPUs (AMD EPYC).", "RPBE single point of the bulk crystal in our DFT code, with a search for lower electronic states (3 atoms): 6 s on 16 vCPUs (AMD EPYC).", "HSE06-D3(BJ) single point of the bulk crystal in our DFT code, with a search for lower electronic states (3 atoms): 100 s on 16 vCPUs (AMD EPYC).", "ωB97M-V single point of the bulk crystal in our DFT code, with a search for lower electronic states (3 atoms): 30 s on one H200."]}